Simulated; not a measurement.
{"formula": "La0.5Y1.5BiO2", "space_group": "I4/mmm", "property": "random alloy", "of": {"alloy": "(La1-xYx)2BiO2", "x": 0.75}, "method": {"name": "r²SCAN on a special quasirandom cell of 60 atoms, at 0 K and without the entropy of mixing", "program": "The DFT code, and icet 4.0 for the arrangement", "known_error": "We have no test on such alloys, and in our tests on eight alloys of two metals, the mixing energy missed the measured or fitted one by 17 meV per atom on average, and by 48 in Cu–Au."}, "notes": ["Neither end member was found to have moments, and the cell was calculated without spin.", "The distances are means over each shared site's 4 nearest atoms.", "Our list of phases has no other structure of this formula, so none was compared."], "values": {"mixing_energy_meV_per_atom": 3.4, "interaction_parameter_eV_per_shared_site": 0.045, "formation_energy_eV_per_atom": -2.937, "density_g_per_cm3": 6.96, "volume_Å3_per_atom": 21.17, "volume_above_vegards_law_percent": 0.7, "mean_nearest_neighbour_distances_Å": {"La–O": 2.37, "Y–O": 2.23}}, "structure": {"cell": {"a": 3.929, "c": 13.715}, "sites": [[{"La": 0.25, "Y": 0.75}, "4e", 0, 0, 0.3318], ["Bi", "2a", 0, 0, 0], ["O", "4d", 0, 0.5, 0.25]], "relaxed_in": "r²SCAN", "starting_structure": "one between the relaxed La2BiO2 and Y2BiO2, both begun in the structure of La2BiO2, which is a calculated one from the Materials Project"}, "ground_state": {"method": "r²SCAN", "program": "dft", "energy_above_hull_meV_per_atom": 3}, "notes_on_the_results": {"notes": ["By a learned potential, La2BiO2 would distort in this structure and gain 10 meV per atom. Its energy and volume leave that out, while the alloy's cell was free to distort, so the mixing energy may be too low, and the departure from Vegard's law may be the distortion's.", "The mixing energy takes the end members on the cell's own k-points, and would be 3.6 meV per atom with them on their usual meshes. In our tests on small cells of metals, the k-points left errors of up to 4 meV per atom in the mixing energy.", "The structure is the supercell's average, in La2BiO2's symmetry, and the atoms lie up to 0.46 Å from its sites. A learned potential took the relaxation's first steps, and DFT finished it.", "The formation energy is relative to hcp Y (ferromagnetic in r²SCAN, unlike the real metal; the moments lower it by about 40 meV per atom), double hcp La, rhombohedral Bi and O₂ molecules."]}, "run_times": {"this_property": ["r²SCAN single point, 12 runs (5 atoms): from 6 s (288 k-points, light settings) to 28 s (960 k-points) on 4 vCPUs, summing to 2.3 min.", "r²SCAN single point (60 atoms, 80 k-points): 3.5 min on 16 vCPUs (AMD EPYC).", "r²SCAN relaxation, 3 runs: from 6 s (5 atoms, 400 k-points, spin-polarised, 5 steps) to 3.2 min (60 atoms, 36 k-points, 6 steps) on 16 vCPUs (AMD EPYC), summing to 3.4 min.", "r²SCAN relaxation (5 atoms, 400 k-points, 6 steps): 12 s on 4 vCPUs (AMD EPYC).", "r²SCAN single point with band energies, 2 runs (5 atoms, 400 k-points): 11 s (bands at 172 k-points) and 14 s (bands at 210 k-points) on 4 vCPUs (AMD EPYC).", "r²SCAN single point with density of states (5 atoms, 147 k-points, 1,176-point k-mesh for the density of states): 10 s on 4 vCPUs (AMD EPYC).", "r²SCAN+SOC single point with density of states (5 atoms, 147 k-points, 1,176-point k-mesh for the density of states): 9 s on 16 vCPUs (AMD EPYC).", "The learned potential PET-MAD, first guess at the structure, which DFT may not use (5 atoms): 15 s on 4 vCPUs (AMD EPYC).", "The learned potential PET-MAD, relaxations of the shaken end members, with the choice of their supercell (60 atoms): 72 s on 4 vCPUs (AMD EPYC).", "icet and the learned potential PET-MAD, search for a special quasirandom structure, and its relaxation to start DFT from (60 atoms): 44 s on 4 vCPUs (AMD EPYC).", "Together these used 2.2 vCPU-hours.", "Of these, the runs added for a random alloy's supercell (methods run: r²SCAN, a learned potential) used 2.2 vCPU-hours.", "A calculation may also rest on runs that weren't added for it.", "Its runs, timed or not, include those on its pure end members."]}}